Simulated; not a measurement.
{"conductor": "Mo (bcc)", "boundary": "Σ11 (113)[1-10] symmetric tilt boundary", "disorientation_deg": 50.5, "guest": "Ta", "series": ["The resistance that guests add to the Σ11 (113)[1-10] symmetric tilt boundary of Mo (bcc)", "The resistance that Ta adds to conductors' grain boundaries"], "method": "Landauer transmission at zero bias between two semi-infinite perfect crystals, from plane-wave PAW DFT in our DFT code, in r²SCAN, PBEsol and LAK (the meta-GGA of Lebeda, Aschebrock and Kümmel), all on one structure. The junction's potential comes from a slab of 104 atoms, with about 15 Å or more of each crystal, k-points that span 38 Å or more, a Gaussian smearing of 0.1 eV and no search for lower electronic states. Each crystal's potential comes from a bulk run of its own. The plane waves fade out smoothly around 450 eV in r²SCAN, 300 eV in PBEsol and 570 eV in LAK. The conductance per area, G, is averaged over the electrons' energies at 300 K, with the atoms at rest, and is summed over 1,018 inequivalent k-points in r²SCAN, which the program refined. With G₁ and G₂ the perfect crystals' ballistic conductances, the specific resistance is 1/G − (1/G₁ + 1/G₂)/2, a formula that takes the arriving electrons' directions to be randomised. 1 fΩ m² is 10⁻¹⁵ Ω m². Those sizes and methods are of the cell with 3.04 guests per nm². The clean boundary has the same cutoffs, in its own repeat.", "structure_found_by": "The clean boundary is flat, ordered and at 0 K. 5,109 trials on interatomic potentials, ranked by the learned potential PET-MAD, proposed its forms. r²SCAN relaxed the best in a periodic bicrystal, whose boundaries are about 14 Å apart, and this is the lowest that ended soundly, or the simplest that ties with it. It was then set between two perfect crystals at r²SCAN's lattice, which were held at the offset of that bicrystal's grains, and r²SCAN relaxed the 19 Å between them again, in a slab with about 7 Å or more of each. At 1.01 guests per nm², a learned potential proposed the guest's sites, r²SCAN relaxed 7 of them, and the lowest sound one was taken. Each denser cell starts from that site in a smaller repeat, with no new search, so it needn't be the lowest form at its coverage, and whether it would form wasn't calculated. Every cell was relaxed as a bicrystal with guests at one of its two boundaries, whose grains could part and slide, and then between perfect crystals as the clean one was. The guests are an ordered array, and not a random one. The dilute guest had no moment over 0.1 μB, so no cell has spin.", "tests": "On 15 ordered grain boundaries in 11 conductors, 25 Å of each crystal in the slab changed the resistance by at most 0.5%. Relaxing a region about 10 Å thicker around each of those boundaries changed its resistance by at most 2%. As a second code, SIESTA with TBtrans repeated 200 of our smaller ordered boundaries in PBEsol, on the same structures and by the same formula. Of those, 95 had a guest, and 183 were drawn at random. It gave no result on 2 more. Our DFT code's whole resistance differed from SIESTA's by a median 1.3%, and by at most 20%. In seven null tests, in which the guest was the host's own atom in a shaken supercell, the resistance came within 1.5% of the clean boundary's, and our margin for a real change is twice that. Without the refined run, what the guests add in the main method moved by a median 0.2% of the clean boundary's resistance, and by at most 3%, in 51 cells of 19 cases. A null test at copper's coherent twin was then 3.6% off, so without that run the margin is 7% at a boundary that reflects under a tenth.", "lab_check": "We found no usable measurement of what a known amount of an impurity adds to a boundary's resistance. On elemental metals' clean boundaries this method missed its lab check, as in earlier studies, since real polycrystals resisted up to several times as much.", "the_dilute_site": {"about": "In r²SCAN, PBEsol and RPBE, on r²SCAN's structures, scaled to each method's lattice, at a fixed length and at 0 K. A negative energy favours the boundary over the guest's lowest site in the bulk. In 20 tests, twice the area moved such an energy by about 0.04 eV on average (3 to 6% of the mean size), and by 0.2 eV at most. The lab check above isn't of these energies.", "sort": "in place of Mo", "distance_from_the_boundary's_plane_A": 0.23, "segregation_energy_eV": {"r²SCAN": -0.42, "PBEsol": -0.42, "RPBE": -0.4}}, "by_coverage": [{"guests_per_nm2": 1.01, "guests'_spacing_along_their_rows_and_between_those_A": [10.0, 9.9], "doubts": ["Some of these results are doubtful; see the notes after them."], "results": {"r²SCAN": {"specific_resistance_fOhm_m2": 0.853, "conductance_per_fOhm_m2": 0.5977, "perfect_crystal's_ballistic_conductance_per_fOhm_m2": 1.22, "percent_of_channels_reflected": 51.0, "program's_estimate_of_the_k_sum's_error_in_the_conductance_percent": 0.8}, "PBEsol": {"specific_resistance_fOhm_m2": 0.808, "conductance_per_fOhm_m2": 0.6242, "perfect_crystal's_ballistic_conductance_per_fOhm_m2": 1.26, "percent_of_channels_reflected": 50.5, "program's_estimate_of_the_k_sum's_error_in_the_conductance_percent": 0.9}, "LAK": {"specific_resistance_fOhm_m2": 0.909, "conductance_per_fOhm_m2": 0.5683, "perfect_crystal's_ballistic_conductance_per_fOhm_m2": 1.18, "percent_of_channels_reflected": 51.6, "program's_estimate_of_the_k_sum's_error_in_the_conductance_percent": 0.9}}, "clean_boundary's_specific_resistance_fOhm_m2": {"r²SCAN": 0.858, "PBEsol": 0.817, "LAK": 0.91}, "added_resistance_fOhm_m2": {"r²SCAN": -0.005, "PBEsol": -0.008, "LAK": -0.001}, "added_as_percent_of_the_clean": {"r²SCAN": -1, "PBEsol": -1, "LAK": 0}, "agreement": "The change is within our margin of 3% in every method.", "in_r²SCAN": {"guest's_neighbours_within_1.25_times_its_shortest_bonds_A": {"Mo": [2.71, 3.0, 3.0, 3.02, 3.1, 3.1, 3.11, 3.15, 3.19, 3.2, 3.2, 3.28, 3.28, 3.28, 3.28]}, "widening_over_the_clean_boundary_A": 0.0, "grains'_slide_from_the_start_A": 0.04, "largest_change_in_a_distance_under_3.5_A_from_the_start_A": 0.04, "guest's_Bader_charge_e": 0.84}, "notes_on_the_results": {"doubts": ["In r²SCAN and PBEsol and LAK this cell or the clean one lacks the second, refined self-consistent run, so their difference is less sure.", "In the transmission's longer slab r²SCAN leaves a force of 0.14 eV/Å on a relaxed atom."]}}, {"guests_per_nm2": 3.04, "guests'_spacing_along_their_rows_and_between_those_A": [4.5, 7.4], "doubts": ["Some of these results are doubtful; see the notes after them."], "results": {"r²SCAN": {"specific_resistance_fOhm_m2": 0.837, "conductance_per_fOhm_m2": 0.6036, "perfect_crystal's_ballistic_conductance_per_fOhm_m2": 1.22, "percent_of_channels_reflected": 50.5, "program's_estimate_of_the_k_sum's_error_in_the_conductance_percent": 0.8}, "PBEsol": {"specific_resistance_fOhm_m2": 0.792, "conductance_per_fOhm_m2": 0.6303, "perfect_crystal's_ballistic_conductance_per_fOhm_m2": 1.26, "percent_of_channels_reflected": 49.9, "program's_estimate_of_the_k_sum's_error_in_the_conductance_percent": 0.9}, "LAK": {"specific_resistance_fOhm_m2": 0.894, "conductance_per_fOhm_m2": 0.5734, "perfect_crystal's_ballistic_conductance_per_fOhm_m2": 1.18, "percent_of_channels_reflected": 51.2, "program's_estimate_of_the_k_sum's_error_in_the_conductance_percent": 0.8}}, "clean_boundary's_specific_resistance_fOhm_m2": {"r²SCAN": 0.858, "PBEsol": 0.817, "LAK": 0.91}, "added_resistance_fOhm_m2": {"r²SCAN": -0.021, "PBEsol": -0.025, "LAK": -0.016}, "added_as_percent_of_the_clean": {"r²SCAN": -2, "PBEsol": -3, "LAK": -2}, "agreement": "The change is within our margin of 3% in some of the methods.", "in_r²SCAN": {"guest's_neighbours_within_1.25_times_its_shortest_bonds_A": {"Mo": [2.68, 3.01, 3.01, 3.06, 3.08, 3.14, 3.14, 3.16, 3.17, 3.17, 3.18, 3.28, 3.28, 3.29, 3.29]}, "widening_over_the_clean_boundary_A": 0.02, "grains'_slide_from_the_start_A": 0.1, "largest_change_in_a_distance_under_3.5_A_from_the_start_A": 0.08, "guest's_Bader_charge_e": 0.83}, "notes_on_the_results": {"doubts": ["In r²SCAN and PBEsol and LAK this cell or the clean one lacks the second, refined self-consistent run, so their difference is less sure.", "In the transmission's longer slab r²SCAN leaves a force of 0.16 eV/Å on a relaxed atom."]}}], "the_boundary": {"about": "In r²SCAN, for the clean boundary in the periodic bicrystal. A bond joins atoms within 3.8 Å. An atom is disturbed if its neighbours lie, as a root mean square, over a tenth of the shortest bond from their places in either grain.", "lattice_constants_A": [3.151, 3.151, 3.151], "energy_J_m2": 2.032, "excess_volume_A3_per_A2": 0.28, "repeat's_area_A2": 32.9, "the_boundary's_plane_is": "no mirror or glide plane", "disturbed_atoms_per_nm2": 27.3, "net_bonds_missing_per_nm2": 12.1, "shortest_distances_A": {"bicrystal": {"Mo–Mo": 2.47}, "bulk": {"Mo–Mo": 2.73}}}, "structure_at_3.04_guests_per_nm2": {"guest's_place_among_the_atoms_between_counted_from_0": 20, "repeat_in_the_plane_A": [[4.4559, 0.0, 0.0], [-2.2279, 7.3892, 0.0]], "lower_crystal": {"fills_the_heights_below_A": 3.886, "vectors_A": [[-4.4559, 0.0, 0.0], [-2.2279, -7.3892, 0.0], [0.0, -2.687, 0.475]], "atoms_A": [["Mo", 1.116, 3.751, 6.973]]}, "atoms_between_A": [["Mo", 1.116, 5.094, 4.109], ["Mo", 1.116, 2.402, 4.595], ["Mo", -1.112, 7.099, 5.068], ["Mo", -1.112, 4.414, 5.55], ["Mo", 3.344, 1.728, 6.009], ["Mo", 1.116, 6.427, 6.501], ["Mo", 1.116, 3.743, 6.965], ["Mo", 1.116, 1.052, 7.455], ["Mo", -1.112, 5.746, 7.931], ["Mo", 3.344, 3.078, 8.398], ["Mo", 3.344, 0.389, 8.858], ["Mo", 1.116, 5.068, 9.37], ["Mo", 1.116, 2.432, 9.789], ["Mo", -1.112, 7.071, 10.28], ["Mo", -1.112, 4.402, 10.866], ["Mo", 3.343, 1.758, 11.181], ["Mo", 1.115, 6.355, 11.644], ["Mo", 1.115, 3.76, 12.3], ["Mo", 1.115, 1.059, 12.47], ["Mo", 3.343, 0.307, 13.772], ["Ta", -1.113, 5.675, 13.754], ["Mo", 3.343, 2.999, 13.772], ["Mo", 1.115, 1.066, 15.07], ["Mo", 1.115, 3.764, 15.244], ["Mo", 1.115, 6.359, 15.898], ["Mo", 3.343, 1.762, 16.361], ["Mo", -1.113, 4.407, 16.675], ["Mo", -1.113, 7.076, 17.263], ["Mo", 1.115, 2.436, 17.747], ["Mo", 1.115, 5.071, 18.173], ["Mo", 3.343, 0.393, 18.681], ["Mo", 3.343, 3.082, 19.145], ["Mo", -1.113, 5.749, 19.61], ["Mo", 1.115, 1.053, 20.091], ["Mo", 1.115, 3.742, 20.568], ["Mo", 1.115, 6.425, 21.046], ["Mo", 3.343, 1.727, 21.531], ["Mo", -1.113, 4.415, 21.992], ["Mo", -1.113, 7.099, 22.473], ["Mo", 1.115, 2.403, 22.952]], "upper_crystal": {"fills_the_heights_above_A": 23.181, "vectors_A": [[4.4559, 0.0, 0.0], [2.2279, 7.3892, 0.0], [0.0, 2.687, 0.475]], "atoms_A": [["Mo", 1.115, 3.747, 20.569]]}}, "run_times": ["r²SCAN relaxation between two leads, in our DFT code (70 atoms): 14 s on one H200.", "r²SCAN relaxation of a bicrystal and its third vector, in our DFT code (168 atoms): 27 s on one H100.", "r²SCAN relaxation of a bicrystal and its third vector, in our DFT code (168 atoms): 177 s on 32 vCPUs (AMD EPYC).", "r²SCAN relaxation between two leads, in our DFT code, 2 runs (70 to 210 atoms): 14 to 32 s each on one H100.", "r²SCAN transmission in our DFT code (312 atoms): 702 s on one H100.", "PBEsol transmission in our DFT code, 2 runs (104 to 312 atoms): 125 to 795 s each on one H100.", "LAK transmission in our DFT code (312 atoms): 870 s on one H100.", "r²SCAN transmission in our DFT code, 2 runs (104 atoms): 1,622 to 3,230 s each on 32 vCPUs (Intel Xeon).", "PBEsol transmission in our DFT code (104 atoms): 1,150 s on 32 vCPUs (AMD EPYC 9755).", "LAK transmission in our DFT code, 2 runs (104 atoms): 2,958 to 2,989 s each on 32 vCPUs (Intel Xeon).", "r²SCAN relaxation of a bicrystal and its third vector, in our DFT code, 2 runs (56 atoms): 43 to 87 s each on 16 vCPUs (AMD EPYC, Intel Xeon)."]}